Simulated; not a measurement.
{"formula": "Sc2MgCu2Au2Al", "space_group": "P-4m2", "property": "Mössbauer parameters", "of": {"nucleus": "197Au"}, "method": {"name": "r²SCAN", "program": "dft", "known_error": "Those of linear gold(I) were 11 to 38% too small, and those of square-planar gold(III) up to 1.9 mm/s off, most of all where the measured one is near zero."}, "notes": ["Spin–orbit coupling is left out, which can move the gradients at and beside Au. In our tests it moved some heavy elements' by next to nothing, and Bi's in Bi₂Se₃ by over half.", "The line was fitted to shifts from −1.47 to +2.45 mm/s, so one outside that range may be further off."], "values": {"sites": {"Au": {"isomer_shift_mm_per_s": null, "quadrupole_splitting_mm_per_s": 0.63, "Vzz_1e21_V_per_m2": 5.72, "asymmetry": 0.43, "Vzz_axis": "at right angles to c"}}}, "structure": {"cell": {"a": 4.519, "c": 6.529}, "sites": [["Sc", "1a", 0, 0, 0], ["Sc", "1c", 0.5, 0.5, 0.5], ["Mg", "1b", 0.5, 0.5, 0], ["Cu", "2g", 0, 0.5, 0.2656], ["Au", "2g", 0, 0.5, 0.7442], ["Al", "1d", 0, 0, 0.5]], "relaxed_in": "r²SCAN", "starting_structure": "a calculated one from the Open Quantum Materials Database"}, "ground_state": {"method": "r²SCAN", "program": "dft", "energy_above_hull_meV_per_atom": 66, "magnetic_order": "none"}, "notes_on_the_results": {"notes": ["The parameters are for atoms at rest. Velocities are for the γ ray of 77.3 keV. The splitting has the sign of eQVzz, for the ground level's tabulated quadrupole moment Q of +547 mb (Stone, IAEA, INDC(NDS)-0833, 2021).", "At Au the isomer shift comes out as +5.46 mm/s.", "By Löwdin's projections in the DFT code, Au's d orbitals hold 9.61 electrons, and dxy + dx²−y² − (dxz + dyz)/2 − dz² is −0.02, with z along the axis of Vzz. These counts move charge from anions to cations, so they compare only between sites with like neighbours, and to about 0.03 electron. A positive imbalance makes Vzz more positive, but uneven p orbitals, which aren't counted, often outweigh it.", "The isomer shift is against a source in Pt, from the density at the nucleus by a straight line that is fitted to the measured shifts of 12 sites. It misses those by nearly a fifth of their range, so the shift isn't given as a value."]}, "run_times": {"this_property": ["r²SCAN single point with electric field gradients (8 atoms, 2,916 k-points): 3.1 min on 4 vCPUs (Intel Xeon).", "r²SCAN single point with electric field gradients on a coarser k-mesh as a check (8 atoms, 1,372 k-points): 1.9 min on 4 vCPUs (Intel Xeon).", "r²SCAN single point (8 atoms, 640 k-points): 42 s on 4 vCPUs (Intel Xeon).", "Together these used 23 vCPU-minutes."]}}